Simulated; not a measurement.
{"formula": "ZrNiSn", "space_group": "F-43m", "property": "band gap under pressure", "method": {"name": "r²SCAN, from cells of slightly less and more volume with the shape and atoms relaxed, at 0 K", "program": "dft", "known_error": "In our tests of r²SCAN on nine mostly stiff crystals without moments, the gap's dE/d ln V was on average 1.0 eV from the measured one and its dE/dP 7 meV per GPa, though a soft crystal's error per GPa can be many times that."}, "notes": ["The slopes leave out spin–orbit coupling, which can change them.", "The remaining notes are on the crystal's structure and ground state.", "In an intermetallic compound, boride, carbide or silicide of a transition metal, the gap in r²SCAN can be too wide as well as too narrow."], "caution": "Some of these results are doubtful; see the notes after them.", "structure": {"cell": {"a": 6.114}, "sites": [["Zr", "4a", 0, 0, 0], ["Ni", "4c", 0.25, 0.25, 0.25], ["Sn", "4b", 0.5, 0.5, 0.5]], "relaxed_in": "r²SCAN", "starting_structure": "a calculated one from the Materials Project"}, "values": {"gap_slope_with_pressure_meV_per_GPa": 5.9, "gap_slope_with_log_volume_eV": -0.78, "least_direct_gap_slope_with_log_volume_eV": 0.33, "hydrostatic_bulk_modulus_GPa": 132}, "ground_state": {"method": "r²SCAN", "program": "dft", "energy_above_hull_meV_per_atom": 0, "band_gap_eV": 0.61, "band_gap_with_spin_orbit_eV": 0.61, "magnetic_order": "none"}, "notes_on_the_results": {"notes": ["With 2% less and more volume (steps of 0.02 in ln V), and the shape and atoms relaxed, the pressure changes by +2.75 and −2.52 GPa, which is a bulk modulus of 132 GPa.", "The r²SCAN gap changes by +16 meV when squeezed and by −16 meV when stretched, so dE/d ln V is −0.78 eV and dE/dP is 5.9 meV per GPa.", "The least direct gap changes by −8 meV when squeezed and by +6 meV when stretched, so its dE/d ln V is 0.33 eV and its dE/dP is −2.5 meV per GPa.", "A slope of under 1 eV in the volume is within the method's error, so even its sign is unsure.", "The remaining notes are on the crystal's structure and ground state.", "Learned potentials relaxed some other structures of this formula and put them higher, and DFT didn't calculate them, so one may still be lower."]}, "run_times": {"this_property": ["r²SCAN relaxation in a fixed cell, 3 runs (3 atoms, 9×9×9 k-mesh, 1 step): 7 to 8 s each on 4 vCPUs (AMD EPYC), summing to 23 s.", "r²SCAN single point with band energies, 3 runs (3 atoms, 7×7×7 k-mesh, bands at 33 k-points): 5 to 6 s each on 4 vCPUs (AMD EPYC), summing to 16 s.", "Together these used 2.6 vCPU-minutes."]}}